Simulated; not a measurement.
{"formula": "CrNb2Se6", "space_group": "P-1", "property": "relaxed structure and formation energy", "method": {"name": "r²SCAN+rVV10", "program": "dft", "known_error": "On layered crystals in our tests, it missed measured formation enthalpies by 0.08 eV per atom and volumes by 1.9% on average. Its competing phases and elements may have used any of our builds. Put on one zero, their energies agreed within 0.13 meV per atom in nine of ten, but about one magnetic run in fifty ended in another state."}, "notes": ["A learned potential took the relaxation's first steps, and DFT finished it. No distortion of lower symmetry was looked for, except any that an order of spins or orbitals brings, so the crystal may be unstable against one.", "The hull is built from a list of measured and predicted phases of these elements, in the same method. Most of those were relaxed by a learned potential and then loosely by DFT, which in a few left the potential's cell as it was.", "In our tests the cohesive energies of 22 transition metals missed by 0.4 eV per atom on average, and a compound carries its elements' errors in proportion.", "The states at the Fermi level are averaged over about 0.1 eV.", "A label such as Nb1 counts that element's sites, in the structure's order.", "The formation energy is relative to antiferromagnetic bcc Cr, bcc Nb and trigonal Se.", "Our list of phases has no other structure of this formula, so none was compared.", "Without a U, r²SCAN+rVV10 can turn an insulating sulfide or selenide with moments into a metal, as r²SCAN did GaV₄S₈ in our tests, though most such metals had no gap in HSE06 either.", "r²SCAN+rVV10 can give a metal moments that are too large, or that the real one lacks, and can choose the wrong order."], "caution": "Some of these results are doubtful; see the notes after them.", "values": {"formation_energy_eV_per_atom": -0.875, "energy_above_hull_meV_per_atom": 39, "cohesive_energy_eV_per_atom": 4.6, "band_gap_eV": 0.0, "states_at_fermi_level_per_eV_per_atom": 0.17, "unenhanced_sommerfeld_coefficient_mJ_per_K2_per_mol_of_atoms": 0.41, "density_g_per_cm3": 5.78, "volume_Å3_per_atom": 22.71, "magnetic_order": "antiferromagnetic", "kind_of_order_is_decided_in_this_method": true, "net_moment_μB_per_formula_unit": 0.0, "dimensions_of_bonding": 2, "is_polar": false, "nearest_neighbours_Å": {"Nb–Se": 2.45, "Cr–Se": 2.49}, "neighbours": {"Cr": "6 Se at 2.49 to 2.57 Å and 2 Nb at 3.28 and 3.32 Å [CrSe₆ octahedron, angles 85 to 97°]", "Nb1": "6 Se at 2.45 to 2.75 Å and 2 Cr at 3.28 and 3.32 Å [NbSe₆ octahedron, uneven bonds, angles 81 to 100°]", "Nb2": "6 Se at 2.50 to 2.68 Å and 1 Nb at 3.32 Å [NbSe₆ octahedron, angles 81 to 99°]", "Se1 and Se6": "1 Nb at 2.45 to 2.64 Å and 2 Cr at 2.49 to 2.57 Å", "Se2": "3 Nb (1 at 2.50, 1 at 2.68 and 1 at 2.75 Å)", "Se3 and Se5": "2 Nb at 2.52 to 2.68 Å and 1 Cr at 2.52 to 2.53 Å", "Se4": "3 Nb (1 at 2.56, 1 at 2.57 and 1 at 2.70 Å)"}, "shortest_distances_of_other_pairs_Å": {"Cr–Cr": 3.49}, "lowest_mixture_of_other_formulas": [{"formula": "NbSe2", "space_group": "P6_3/mmc", "share_of_atoms": 0.5, "formation_energy_eV_per_atom": -1.009, "structure_is_from": "the Materials Project"}, {"formula": "Cr2Se3", "space_group": "R-3", "share_of_atoms": 0.278, "formation_energy_eV_per_atom": -0.834, "structure_is_from": "the Materials Project"}, {"formula": "NbSe3", "space_group": "P2_1/m", "share_of_atoms": 0.222, "formation_energy_eV_per_atom": -0.801, "structure_is_from": "the Materials Project"}], "energy_above_that_mixture_meV_per_atom": 39}, "structure": {"cell": {"a": 7.051, "b": 7.553, "c": 8.291, "alpha": 108.38, "beta": 101.98, "gamma": 90.23}, "sites": [["Cr", "2i", 0.2467, 0.4962, 0.4964], ["Nb", "2i", 0.0784, 0.8085, 0.8063], ["Nb", "2i", 0.4116, 0.1461, 0.1579], ["Se", "2i", 0.0009, 0.7464, 0.4907], ["Se", "2i", 0.1615, 0.9147, 0.1637], ["Se", "2i", 0.1688, 0.4173, 0.1686], ["Se", "2i", 0.3299, 0.0897, 0.8285], ["Se", "2i", 0.3346, 0.5788, 0.8237], ["Se", "2i", 0.4982, 0.7308, 0.4987]], "relaxed_in": "r²SCAN+rVV10", "before_relaxation": {"source": "a guess, made by putting other elements into a known structure and scaling its cell", "space_group": "C2/m", "cell": {"a": 17.206, "b": 3.506, "c": 7.943, "beta": 114.27}, "sites": [["Cr", "2a", 0, 0, 0], ["Nb", "4i", 0.3444, 0, 0.681], ["Se", "4i", 0.1558, 0, 0.0887], ["Se", "4i", 0.1749, 0, 0.5672], ["Se", "4i", 0.4988, 0, 0.7775]]}}, "notes_on_the_results": {"notes": ["The crystal's relaxation began in space group C2/m with 9 atoms in the primitive cell, and didn't keep that symmetry.", "Through its 6 Se, Cr shares edges with 2 Cr and 4 Nb. Through its 6 Se, each Nb shares edges with 2 Cr and 4 Nb.", "The strongest bonds, judged by their lengths, form layers, and the shortest contact between those is Se–Se at 3.67 Å.", "Against the structure on which the magnetic orders were first compared, the lowest one's relaxation strains the crystal by up to 1.0% and shifts atoms by up to 0.23 Å."]}, "run_times": {"relaxation_and_ground_state": ["The learned potential PET-OMat, first guess at the structure, which DFT may not use (9 atoms): 12 s on 4 vCPUs (AMD EPYC).", "r²SCAN+rVV10 single point (9 atoms, 60 k-points, spin-polarised): 15 s on 4 vCPUs (AMD EPYC).", "r²SCAN+rVV10 single point, 22 runs (light settings): from 7 s (9 atoms, 225 k-points) to 66 s (36 atoms, 60 k-points, spin-polarised) on 16 vCPUs (AMD EPYC), summing to 8.6 min.", "r²SCAN+rVV10 relaxation, 11 runs (spin-polarised): from 31 s (9 atoms, 192 k-points, 7 steps) to 5.2 min (36 atoms, 160 k-points, 5 steps) on 16 vCPUs (AMD EPYC), summing to 23 min.", "r²SCAN+rVV10 single point with band energies (36 atoms, 160 k-points, bands at 196 k-points, spin-polarised): 5.7 min on 16 vCPUs (AMD EPYC).", "Together these used 10 vCPU-hours."]}}